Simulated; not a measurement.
{"formula": "Rh2ZnAl", "space_group": "Pmma", "property": "electric field gradients and quadrupole couplings", "method": {"name": "r²SCAN", "program": "dft", "known_error": "In our tests on 74 crystals, 83 quadrupole couplings of various elements lay typically 10% from the measured ones, and within 25% four times in five, though small ones can be far off."}, "notes": ["The gradients are for atoms at rest. Vzz is the tensor's principal value of largest size. A coupling is the size of eQVzz/h, for the isotope's tabulated quadrupole moment Q (Stone, IAEA, INDC(NDS)-0833, 2021). A site's number counts its element's sites in the structure's order."], "caution": "Some of these results are doubtful; see the notes after them.", "structure": {"cell": {"a": 4.22, "b": 2.976, "c": 8.418}, "sites": [["Rh", "2e", 0.25, 0, 0.1206], ["Rh", "2e", 0.25, 0, 0.6317], ["Zn", "2f", 0.25, 0.5, 0.3783], ["Al", "2f", 0.25, 0.5, 0.8736]], "relaxed_in": "r²SCAN", "starting_structure": "a calculated one from the Alexandria database"}, "values": {"sites": {"Rh1": {"Vzz_1e21_V_per_m2": 1.19, "asymmetry": 0.97}, "Rh2": {"Vzz_1e21_V_per_m2": 1.93, "asymmetry": 0.54}, "Zn": {"Vzz_1e21_V_per_m2": -0.87, "asymmetry": 0.99, "isotope": "67Zn", "quadrupole_coupling_size_MHz": 2.58, "highest_NQR_line_MHz": 0.684}, "Al": {"Vzz_1e21_V_per_m2": 0.48, "asymmetry": 0.98, "isotope": "27Al", "quadrupole_coupling_size_MHz": 1.7, "highest_NQR_line_MHz": 0.452}}}, "ground_state": {"method": "r²SCAN", "program": "dft", "energy_above_hull_meV_per_atom": 6, "magnetic_order": "none"}, "notes_on_the_results": {"notes": ["By Löwdin's projections, Al's p orbital along the axis of Vzz holds 0.76 electrons, and the two across it 0.76 each on average. These counts move charge from anions to cations, so they compare only between sites with like neighbours, and to about 0.03 electron. In our tests an imbalance of under 0.2 electron followed the gradient poorly.", "At Rh1, Rh2 and Zn, a coarser mesh of k-points may change the gradient by up to a quarter, or by 0.04 × 10²¹ V/m² where it is small.", "Where the asymmetry is near 1, Vzz's sign and axis say little.", "The remaining notes are on the crystal's structure and ground state.", "The crystal lies 6 meV per atom above another structure of this formula, one from OQMD in space group P4/mmm."]}, "run_times": {"this_property": ["r²SCAN single point with electric field gradients, 2 runs (8 atoms): 21 s (1,760 k-points) and 27 s (3,640 k-points) on 16 vCPUs (Intel Xeon).", "r²SCAN single point (8 atoms, 840 k-points): 31 s on 4 vCPUs (Intel Xeon).", "Together these used 15 vCPU-minutes."]}}